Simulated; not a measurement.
{"formula": "TlLaSnBr6", "space_group": "P-31c", "property": "effective masses", "method": {"name": "r²SCAN+rVV10 without spin–orbit coupling or phonons, as the bare bands' conductivity masses, averaged over each edge's carriers at 300 K", "program": "The DFT code and BoltzTraP2 26.3.1"}, "notes": ["A carrier's mass is the harmonic mean over directions.", "The distance to the next band is the least at one k-point, among the states within 0.1 eV of the edge.", "A density-of-states mass gives the effective density of states at 300 K, and can lie under the conductivity mass where a band isn't parabolic.", "Spin–orbit coupling on its heavy atoms can change the masses markedly.", "Values are capped at 50 mₑ. A heavier mass is only rough, and the interpolation's noise can make it far too light.", "Coordinates of k are in the reciprocal axes of the conventional cell.", "The remaining notes are on the crystal's structure and ground state.", "Without spin–orbit coupling, the gap in r²SCAN+rVV10 of a halide of Tl or Pb is typically about 10% too narrow.", "With spin–orbit coupling a gap in r²SCAN+rVV10 is usually too narrow, so it needn't be nearer the real one than the gap without."], "caution": "Some of these results are doubtful; see the notes after them.", "structure": {"cell": {"a": 7.663, "c": 13.475}, "sites": [["Tl", "2b", 0, 0, 0], ["La", "2c", "1/3", "2/3", 0.25], ["Sn", "2d", "2/3", "1/3", 0.25], ["Br", "12i", 0.0019, 0.3656, 0.1267]], "relaxed_in": "r²SCAN+rVV10", "starting_structure": "a calculated one from the Alexandria database"}, "values": {"electron_mass_mₑ": "over 50", "electron_masses_by_direction_mₑ": {"in the ab plane": "over 50", "along c": "over 50"}, "electron_density_of_states_mass_mₑ": 26, "effective_density_of_conduction_states_at_300_K_per_cm3": 3.2e+21, "conduction_bottom_at": "Γ", "distance_to_the_next_conduction_band_eV": 0.0, "hole_mass_mₑ": 0.99, "hole_masses_by_direction_mₑ": {"in the ab plane": 0.99, "along c": 1.0}, "hole_density_of_states_mass_mₑ": 0.93, "effective_density_of_valence_states_at_300_K_per_cm3": 2.3e+19, "valence_top_at": "Γ", "distance_to_the_next_valence_band_eV": 0.29}, "ground_state": {"method": "r²SCAN+rVV10", "program": "dft", "energy_above_hull_meV_per_atom": 81, "magnetic_order": "none"}, "notes_on_the_results": {"notes": ["Electrons, whose edge lies at Γ: 73 mₑ in the ab plane and 140 along c, with a harmonic mean of 87. Their density-of-states mass, with all bands and valleys, is 25.5 mₑ. At the edge's own wavevector, the next band lies 0.05 eV higher. Among the states within 0.1 eV of the edge, that vertical distance falls to zero.", "With spin–orbit coupling the conduction bottom is at a point near k = (0.33, 0.33, 0.17), so the electrons' masses may differ from these."], "on_the_method": {"known_error": "We have no test on bands as narrow as its electrons', whose masses depend strongly on the functional, and whose real carriers often hop as small polarons."}}, "run_times": {"this_property": ["r²SCAN+rVV10 single point with band energies, 6 runs (18 atoms, 18 k-points): from 7 s (bands at 12 k-points) to 71 s (bands at 320 k-points) on 16 vCPUs (Intel Xeon), summing to 3.5 min.", "BoltzTraP2, band interpolation and Boltzmann transport (18 atoms, 20 bands, 166 irreducible k-points): 9 s on 4 vCPUs (Intel Xeon).", "Together these used 56 vCPU-minutes."]}}